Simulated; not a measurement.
{"formula": "Cs2AgYI6", "space_group": "Fm-3m", "property": "orbital make-up of the electronic states", "method": {"name": "r²SCAN+rVV10, with Löwdin's projections of the states", "program": "our DFT code", "known_error": "In our tests on 61 crystals, our DFT code and VASP agreed within 0.05 eV on a centre and 1 point on a share nine times in ten, but another choice of orbitals often changes a share by 10 to 60% of itself, and typically moves a centre by 0.1 eV, or by 0.3 for an early metal's d and 0.7 for a metal's p."}, "notes": ["Our DFT code projects the states on free atoms' orbitals, made orthogonal by Löwdin's method, and our own script averages over energy, so counts and shares are approximate.", "A shell's centre is the mean energy of the middle 80% of its filled states, over all its element's atoms, and its marks are the means around their 10% and 90% points. Its count includes its share of the bonds, so a formally empty shell has one too.", "Energies are from the valence-band top, and states are counted down to −12 eV, or −17 for Cs 5p, Y 4d and I 5p. A shell may have gaps between its marks, so its centre is a mean and needn't be a level. Weight in a distant band can pull a mark far out, and the centre too.", "The shares of the highest filled and the lowest empty state are means over any states that are degenerate with them. Those within 0.3 eV can differ, since a flatter band nearby can outweigh that state.", "The rest of the states lies in shells that aren't named, such as most elements' outer s, or in no orbital, as between the atoms. At the lowest empty state it is so large that the named shells are a poor description. Most metals' empty p shells aren't projected on, so their neighbours' counts and shares take in part of that weight.", "The empty d shell of Cs isn't projected on, so the other atoms' shares take in part of that weight.", "The d shell of Y is wide enough to take in part of the neighbours' states, so its weight in the filled states can be too high.", "These states are calculated without spin–orbit coupling, which would split Cs 5p and I 5p.", "The remaining notes are on the crystal's structure and ground state.", "r²SCAN+rVV10 puts Cu's and Ag's filled d levels too high, so such a compound's gap is typically 1 to 2 eV too narrow, and can close.", "With spin–orbit coupling a gap in r²SCAN+rVV10 is usually too narrow, so it needn't be nearer the real one than the gap without."], "structure": {"cell": {"a": 11.965}, "sites": [["Cs", "8c", 0.25, 0.25, 0.25], ["Ag", "4a", 0, 0, 0], ["Y", "4b", 0.5, 0.5, 0.5], ["I", "24e", 0.2494, 0, 0]], "relaxed_in": "r²SCAN+rVV10", "starting_structure": "a calculated one from the Materials Project"}, "values": {"filled_shells": {"Cs 5p": {"electrons_per_atom": 6.0, "centre_eV": -7.64, "lower_mark_eV": -7.7, "upper_mark_eV": -7.6}, "Ag 4d": {"electrons_per_atom": 9.9, "centre_eV": -2.65, "lower_mark_eV": -3.4, "upper_mark_eV": -0.9}, "Y 4d": {"electrons_per_atom": 1.8, "centre_eV": null, "lower_mark_eV": null, "upper_mark_eV": -0.8}, "I 5p": {"electrons_per_atom": 5.5, "centre_eV": -1.45, "lower_mark_eV": -3.1, "upper_mark_eV": -0.4}}, "shares_within_0.3_eV_of_the_valence_band_top_percent": {"I 5p": 84, "Ag 4d": 13, "Y 4d": 2, "the rest": 2}, "shares_within_0.3_eV_of_the_conduction_band_bottom_percent": {"Y 4d": 54, "I 5p": 6, "the rest": 39}, "shares_of_the_highest_filled_state_percent": {"I 5p": 80, "Ag 4d": 19, "the rest": 2}, "shares_of_the_lowest_empty_state_percent": {"Y 4d": 38, "I 5p": 1, "the rest": 61}}, "ground_state": {"method": "r²SCAN+rVV10", "program": "our DFT code", "energy_above_hull_meV_per_atom": 17, "magnetic_order": "none"}, "notes_on_the_results": {"notes": ["Part of Y 4d lies far down, among the s bands, which pull its lower mark down to −10.3 eV, and can pull its centre too, which comes out at −2.64 eV, so neither is given as a value.", "The highest energy at which Cs 5p holds most of the states is −7.57 eV, and the next band begins 3.45 eV above that."]}, "run_times": {"this_property": ["Our DFT code, r²SCAN+rVV10 single point with density of states (10 atoms, 4×4×4 k-mesh, 8×8×8 k-mesh for the density of states): 9 s on 16 vCPUs (AMD EPYC)."]}}